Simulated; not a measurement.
{"material": "amorphous SiO₂/largely crystalline HfO₂ with an oxide layer of 75% Lu and 25% Ba", "family": "dipole layers between amorphous silica and largely crystalline hafnia", "design": {"dopant": "Lu", "codopant": "Ba", "share": 25}, "added_cations_1e14_per_cm2": {"Ba": 1.81, "Lu": 5.44}, "method": "Learned potentials made this structure. NEP89 quenched the two films, and PET-MAD relaxed them, and then, with every mass set to 25 u, melted the middle of the stack at 5000 K, held it at 3200 K for 4.5 ps, cooled it to 1400 K in 9 ps and then to 100 K, and relaxed it. r²SCAN at 500 eV (PAW, Γ point, dipole correction) then relaxed it for up to 12 steps, towards 0.12 eV/Å. Atoms tagged 0 stayed where the potentials put them, and those tagged 2 moved as one body. The undoped stacks' and crystalline oxides' values were calculated beforehand in the DFT code, with the same PAW files. A threshold shift is the vacuum step of a blank, which is the same stack with a layer of HfO₂, less this stack's.", "check_against_measurements": "This method missed its check: for six elements, differences between mean shifts were 0.32 V off, where 0.25 was allowed and predicting no change gives 0.44. That supports a large change's direction, and not its size. The other quantities are unchecked. No measured shift was compared for Ba. No measured shift was compared for Lu.", "limits": "There is no silicon channel, gate metal or fixed charge, and the layer was put at the interface by hand. The potentials have no explicit long-range electrostatics. PET-MAD's energies favour large dipoles more than r²SCAN's do, so it probably exaggerates differences between layers. The slab's free faces can set its gap. The melt's height is fixed by an assumed volume for each oxide, which the added thickness mostly repeats.", "note": "This is one small glass. Its step scatters from glass to glass by 0.6 to 1.2 V, depending on the layer, so only the mean of many is a prediction. A state's shares are as the DFT code divides it among the atoms, and another division would give other shares.", "zero_of_the_shifts": "The blank only adds HfO₂ to HfO₂, which should shift nothing, yet its vacuum step lies 0.26 ± 0.05 V from that of the stack with no layer, for an unknown cause. So the zero of these shifts is unsure by about that much, and those from the blank were mostly more negative than the measured ones.", "threshold_shift_of_all_cells_V": {"mean": -0.548, "standard_error": 0.073, "cells": 128, "mean_from_the_stack_with_no_layer": -0.284}, "r2SCAN": {"vacuum_step_hafnia_less_silica_eV": -0.651, "slab_gap_eV": 3.733, "highest_filled_state_shares": {"O": 0.95, "Si": 0.0, "Hf": 0.04, "Lu": 0.0, "Ba": 0.0}, "lowest_empty_state_shares": {"O": 0.56, "Si": 0.33, "Hf": 0.04, "Lu": 0.05, "Ba": 0.03}, "threshold_shift_V": -0.777, "largest_force_left_eV_per_angstrom": 0.117, "dopants": {"Ba": {"effective_coordination_number": 6.58, "oxygen_bond_angstrom": 2.803, "share_of_its_oxygens_on_Si": 0.79, "share_of_its_oxygens_on_Hf": 0.14}, "Lu": {"effective_coordination_number": 4.96, "oxygen_bond_angstrom": 2.174, "share_of_its_oxygens_on_Si": 0.38, "share_of_its_oxygens_on_Hf": 0.54}}, "Si_O_Si_bridges": 42, "oxygens_on_one_Si": 11, "O_O_bonds": 0}, "structure_from_the_learned_potentials": {"cell_angstrom": [10.5, 10.5, 29.0], "elements": "O Si Si Si O O O Si O O O Si Si O Si O Si Si Si O Si O O Si O O O Si Si O O O O O Si O O Si O O Si O O O O Si O O Si O O O O Si O Si O O O Si Si O O Si O O O O O O O O O O O O O O O Hf O O O Hf O O O Hf O O Hf O Hf O O O O Hf O O O Hf O O Hf O O Hf Hf Hf O O O Hf O Hf O O O O O Hf Hf Hf Hf O O O Hf Hf O O Hf O O O Hf Hf Hf O Hf O O O O O O Lu Ba Ba O Lu O Lu O Lu O O O Lu Lu O O", "tags": "0011110000011011100100011010011000111010011111001101010011111000110111101221211111121212122121112112222112212112212122121212211112221222112122211111111111111111111", "positions_angstrom": [[3.377, 3.662, 5.758], [4.443, 4.417, 6.742], [7.037, 6.456, 8.907], [8.059, 1.833, 15.372], [6.108, 5.456, 9.771], [9.732, 8.026, 11.492], [4.053, 10.207, 8.206], [3.452, 9.07, 7.204], [10.32, 10.194, 5.571], [0.429, 7.787, 6.855], [9.6, 4.135, 7.069], [6.073, 9.707, 11.581], [3.879, 10.31, 9.812], [0.727, 4.237, 5.114], [9.205, 3.686, 13.353], [2.506, 9.909, 10.55], [0.748, 7.434, 11.192], [1.226, 7.245, 8.203], [0.24, 4.218, 8.188], [4.295, 3.755, 15.248], [5.361, 7.169, 6.686], [0.87, 9.965, 8.026], [9.397, 2.346, 5.081], [8.76, 8.739, 10.342], [0.459, 1.464, 9.924], [4.699, 8.564, 6.3], [5.339, 6.147, 13.671], [9.644, 3.925, 5.482], [10.428, 0.563, 8.701], [1.686, 8.251, 12.217], [9.293, 9.993, 9.427], [4.219, 6.012, 6.619], [7.773, 5.666, 7.714], [6.551, 6.678, 5.694], [0.299, 2.848, 10.777], [3.648, 4.995, 10.687], [10.203, 3.847, 9.643], [0.819, 9.331, 6.526], [8.358, 0.454, 16.027], [2.749, 7.837, 8.041], [1.814, 3.294, 5.961], [8.108, 7.446, 9.604], [6.678, 2.567, 15.305], [6.092, 0.811, 11.857], [7.697, 4.077, 13.111], [2.377, 4.853, 11.721], [6.019, 4.172, 6.349], [0.948, 5.666, 8.299], [5.035, 1.972, 11.36], [5.64, 3.196, 10.483], [9.992, 1.498, 7.448], [7.636, 9.343, 11.367], [1.41, 1.772, 5.55], [4.842, 4.411, 9.734], [2.364, 9.515, 6.075], [7.235, 5.285, 6.204], [4.433, 2.611, 12.689], [1.737, 3.352, 11.368], [0.754, 7.821, 9.625], [1.925, 9.896, 12.095], [5.42, 7.737, 13.966], [4.112, 3.984, 8.266], [5.928, 7.349, 8.214], [10.37, 1.303, 5.867], [10.159, 4.76, 14.05], [2.931, 10.268, 13.315], [1.483, 3.366, 7.559], [4.036, 1.337, 10.273], [5.148, 9.422, 10.306], [4.079, 7.957, 14.896], [1.154, 5.886, 11.342], [8.346, 4.826, 5.088], [0.526, 8.059, 14.915], [3.424, 5.321, 22.102], [10.423, 0.07, 22.099], [8.626, 1.47, 20.164], [6.923, 7.848, 21.912], [10.45, 1.526, 18.187], [3.464, 9.544, 18.222], [6.928, 8.138, 19.902], [8.774, 6.687, 20.248], [1.781, 1.444, 20.06], [5.203, 9.233, 20.126], [10.424, 3.847, 23.488], [3.881, 1.634, 18.047], [8.672, 2.553, 23.859], [6.702, 4.116, 18.1], [1.674, 1.183, 22.381], [5.168, 3.944, 20.108], [5.173, 7.805, 23.867], [3.424, 3.845, 23.484], [8.453, 6.291, 16.551], [5.176, 1.182, 22.382], [10.474, 6.732, 18.235], [3.396, 6.73, 18.402], [6.623, 9.119, 17.879], [3.422, 2.594, 21.898], [1.692, 5.468, 18.463], [5.168, 1.388, 20.265], [1.678, 4.993, 23.918], [3.424, 0.067, 22.096], [8.674, 6.439, 22.399], [1.673, 2.553, 23.852], [1.892, 0.29, 16.245], [5.104, 5.504, 18.727], [8.674, 10.25, 23.915], [10.425, 5.323, 22.106], [10.435, 8.139, 19.731], [10.423, 9.102, 23.494], [1.568, 0.154, 18.244], [6.928, 6.622, 18.59], [5.174, 2.552, 23.854], [10.416, 2.598, 21.9], [8.764, 5.48, 18.568], [5.174, 4.992, 23.917], [3.342, 8.15, 19.82], [10.415, 7.849, 21.913], [8.671, 7.806, 23.874], [5.334, 6.085, 16.628], [6.922, 2.596, 21.899], [1.629, 6.716, 20.229], [8.673, 1.186, 22.384], [5.159, 0.088, 18.648], [5.176, 6.434, 22.395], [6.925, 3.845, 23.487], [6.693, 1.453, 18.144], [10.472, 9.436, 18.072], [1.785, 5.604, 16.378], [6.794, 7.391, 16.648], [3.424, 9.101, 23.491], [6.926, 5.321, 22.104], [1.675, 10.248, 23.912], [10.427, 2.83, 19.69], [5.173, 10.248, 23.913], [1.671, 7.806, 23.866], [8.676, 4.994, 23.919], [6.926, 2.79, 19.778], [3.435, 2.802, 19.752], [6.924, 9.1, 23.493], [1.716, 3.965, 19.865], [1.674, 6.435, 22.396], [6.925, 0.068, 22.099], [3.422, 7.846, 21.91], [8.621, 3.961, 19.918], [0.592, 0.208, 12.433], [6.792, 8.116, 14.786], [3.611, 4.194, 18.106], [2.316, 9.169, 15.045], [9.281, 9.547, 13.777], [2.143, 2.27, 14.079], [10.378, 4.266, 18.13], [8.713, 0.221, 18.288], [9.814, 2.894, 12.044], [10.427, 6.198, 15.602], [5.474, 8.78, 12.739], [5.698, 4.039, 13.622], [9.238, 2.354, 14.448], [1.637, 9.257, 19.94], [2.757, 4.975, 13.265], [3.558, 5.747, 15.218], [5.225, 2.969, 16.934], [5.125, 6.74, 20.324], [8.604, 9.207, 19.839]]}, "structure_after_r2SCAN": {"cell_angstrom": [10.5, 10.5, 29.0], "elements": "O Si Si Si O O O Si O O O Si Si O Si O Si Si Si O Si O O Si O O O Si Si O O O O O Si O O Si O O Si O O O O Si O O Si O O O O Si O Si O O O Si Si O O Si O O O O O O O O O O O O O O O Hf O O O Hf O O O Hf O O Hf O Hf O O O O Hf O O O Hf O O Hf O O Hf Hf Hf O O O Hf O Hf O O O O O Hf Hf Hf Hf O O O Hf Hf O O Hf O O O Hf Hf Hf O Hf O O O O O O Lu Ba Ba O Lu O Lu O Lu O O O Lu Lu O O", "tags": "0011110000011011100100011010011000111010011111001101010011111000110111101221211111121212122121112112222112212112212122121212211112221222112122211111111111111111111", "positions_angstrom": [[3.377, 3.662, 5.758], [4.443, 4.417, 6.742], [7.036, 6.454, 8.909], [8.123, 1.64, 15.324], [6.108, 5.45, 9.767], [9.746, 7.98, 11.477], [4.053, 10.207, 8.206], [3.452, 9.07, 7.204], [10.32, 10.194, 5.571], [0.429, 7.787, 6.855], [9.6, 4.135, 7.069], [6.099, 9.686, 11.569], [3.88, 10.288, 9.811], [0.727, 4.237, 5.114], [9.289, 3.579, 13.373], [2.494, 9.884, 10.516], [0.769, 7.401, 11.186], [1.226, 7.245, 8.203], [0.24, 4.218, 8.188], [4.406, 3.67, 15.221], [5.361, 7.169, 6.686], [0.87, 9.965, 8.026], [9.397, 2.346, 5.081], [8.782, 8.723, 10.331], [0.491, 1.449, 9.916], [4.699, 8.564, 6.3], [5.44, 6.077, 13.585], [9.644, 3.925, 5.482], [10.428, 0.563, 8.701], [1.726, 8.22, 12.191], [9.304, 9.986, 9.424], [4.219, 6.012, 6.619], [7.773, 5.666, 7.714], [6.551, 6.678, 5.694], [0.325, 2.827, 10.771], [3.659, 4.975, 10.685], [10.218, 3.83, 9.642], [0.819, 9.331, 6.526], [8.492, 0.285, 15.996], [2.749, 7.837, 8.041], [1.814, 3.294, 5.961], [8.119, 7.439, 9.587], [6.706, 2.294, 15.202], [6.114, 0.794, 11.816], [7.801, 4.057, 13.168], [2.399, 4.823, 11.731], [6.019, 4.172, 6.349], [0.948, 5.666, 8.299], [5.048, 1.948, 11.33], [5.656, 3.169, 10.445], [9.992, 1.498, 7.448], [7.661, 9.324, 11.351], [1.41, 1.772, 5.55], [4.848, 4.398, 9.733], [2.364, 9.515, 6.075], [7.235, 5.285, 6.204], [4.454, 2.588, 12.655], [1.755, 3.33, 11.374], [0.76, 7.812, 9.625], [1.94, 9.872, 12.069], [5.514, 7.655, 13.925], [4.112, 3.984, 8.266], [5.928, 7.349, 8.214], [10.37, 1.303, 5.867], [10.313, 4.576, 14.082], [2.99, 10.248, 13.246], [1.483, 3.366, 7.559], [4.027, 1.316, 10.27], [5.144, 9.399, 10.313], [4.17, 7.86, 14.854], [1.174, 5.856, 11.342], [8.346, 4.826, 5.088], [0.634, 7.908, 14.863], [3.567, 5.128, 22.043], [10.566, -0.123, 22.04], [8.762, 1.283, 20.106], [7.066, 7.655, 21.853], [10.592, 1.342, 18.142], [3.599, 9.362, 18.182], [7.066, 7.955, 19.852], [8.926, 6.486, 20.181], [1.931, 1.246, 20.006], [5.348, 9.05, 20.075], [10.567, 3.654, 23.429], [4.019, 1.45, 17.996], [8.815, 2.36, 23.8], [6.822, 3.931, 18.02], [1.816, 0.99, 22.323], [5.312, 3.758, 20.046], [5.316, 7.612, 23.808], [3.567, 3.652, 23.426], [8.567, 6.096, 16.483], [5.318, 0.99, 22.323], [10.608, 6.543, 18.14], [3.534, 6.549, 18.349], [6.774, 8.943, 17.83], [3.565, 2.401, 21.839], [1.837, 5.268, 18.43], [5.306, 1.198, 20.208], [1.82, 4.8, 23.86], [3.566, -0.126, 22.037], [8.816, 6.246, 22.34], [1.816, 2.36, 23.793], [2.011, 0.143, 16.206], [5.242, 5.324, 18.672], [8.817, 10.057, 23.857], [10.567, 5.13, 22.047], [10.572, 7.938, 19.668], [10.566, 8.91, 23.435], [1.698, -0.034, 18.214], [7.069, 6.439, 18.536], [5.316, 2.359, 23.795], [10.559, 2.405, 21.842], [8.894, 5.286, 18.509], [5.317, 4.799, 23.858], [3.482, 7.968, 19.766], [10.558, 7.657, 21.854], [8.814, 7.614, 23.815], [5.458, 5.955, 16.572], [7.065, 2.403, 21.84], [1.76, 6.521, 20.166], [8.816, 0.993, 22.325], [5.298, -0.102, 18.595], [5.319, 6.242, 22.336], [7.068, 3.652, 23.428], [6.833, 1.267, 18.086], [10.609, 9.241, 18.017], [1.919, 5.408, 16.349], [6.936, 7.219, 16.602], [3.567, 8.908, 23.432], [7.068, 5.128, 22.045], [1.818, 10.055, 23.854], [10.559, 2.643, 19.639], [5.315, 10.055, 23.854], [1.814, 7.614, 23.807], [8.818, 4.801, 23.861], [7.059, 2.601, 19.718], [3.572, 2.61, 19.705], [7.067, 8.908, 23.434], [1.854, 3.766, 19.826], [1.817, 6.243, 22.337], [7.067, -0.125, 22.04], [3.564, 7.653, 21.851], [8.742, 3.774, 19.852], [0.592, 0.13, 12.447], [6.879, 8.011, 14.763], [3.738, 4.01, 18.067], [2.402, 9.071, 14.942], [9.325, 9.353, 13.787], [2.195, 2.259, 14.135], [10.521, 4.076, 18.096], [8.843, 0.03, 18.254], [9.824, 2.827, 12.019], [10.571, 6.064, 15.624], [5.543, 8.751, 12.741], [5.784, 3.958, 13.591], [9.284, 2.221, 14.42], [1.768, 9.06, 19.891], [2.801, 4.942, 13.268], [3.664, 5.655, 15.21], [5.328, 2.787, 16.878], [5.269, 6.554, 20.264], [8.746, 9.01, 19.797]]}, "run_times": ["melt and quench of 2 cells with the learned potential PET-MAD, 64 runs (163 atoms): 1,997 to 6,034 s each on 4 vCPUs (AMD EPYC, Intel Xeon).", "r²SCAN relaxation, 128 runs (163 atoms): 150 to 2,032 s each on 16 vCPUs (AMD EPYC, Intel Xeon).", "HSE06 single point, 4 runs (163 atoms): 460 to 1,134 s each on 16 vCPUs (AMD EPYC, Intel Xeon)."]}